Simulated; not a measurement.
{"formula": "CaUP2", "space_group": "R-3m", "property": "plasma frequency and Fermi velocity", "method": {"name": "r²SCAN", "program": "The DFT code and BoltzTraP2 26.3.1", "known_error": "In our tests on 28 metals, its plasma frequencies missed the measured ones by 13% in the median and were mostly too high, most of all in the magnets Fe and FeSn, at 1.7 and 2.6 times the measured."}, "notes": ["BoltzTraP2 interpolated the bands from 861 irreducible k-points. The sums over the Fermi surface are at 300 K, without spin–orbit coupling, averaged over magnetic domains. The plasma frequency is Drude's, unscreened. All electrons are taken to have one mean free path λ, which isn't calculated. Correlations that make electrons heavier are left out.", "In reality an actinide's 5f bands are much changed by spin–orbit coupling and by correlation, which are left out, so these figures are only a rough guide wherever those bands reach the Fermi level.", "These are the figures of the magnetic order that is given, and can change much with that order.", "The remaining notes are on the crystal's structure and ground state.", "A partly filled 5f shell has several states in r²SCAN, and a calculation can end in one that is up to 0.1 eV per atom above the lowest, with another gap and another ranking of the magnetic orders. In our tests, r²SCAN's volumes for metals with moments on uranium ran from 4% too small to 7% too large.", "DFT can miss strong correlation in the 5f bands of uranium, so the real states at the Fermi level may be quite different.", "r²SCAN can give a metal moments that are too large, or that the real one lacks, and can choose the wrong order."], "caution": "The crystal's structure or ground state is in some doubt; see the notes after the results.", "values": {"plasma_frequency_eV": 1.77, "rms_fermi_velocity_1e5_m_per_s": 2.19, "resistivity_times_mean_free_path_1e-16_ohm_m2": 41.5, "lowest_plasma_frequency_eV": 1.26, "highest_plasma_frequency_eV": 1.97, "resistivity_times_mean_free_path_along_best_axis_1e-16_ohm_m2": 34.0, "resistivity_times_mean_free_path_along_worst_axis_1e-16_ohm_m2": 73.7}, "structure": {"cell": {"a": 4.09, "c": 19.961}, "sites": [["Ca", "3a", 0, 0, 0], ["U", "3b", 0, 0, 0.5], ["P", "6c", 0, 0, 0.2434]], "relaxed_in": "r²SCAN", "starting_structure": "a calculated one from the Alexandria database"}, "ground_state": {"method": "r²SCAN", "program": "dft", "energy_above_hull_meV_per_atom": 0, "magnetic_order": "antiferromagnetic", "kind_of_order_is_decided_in_this_method": false}, "notes_on_the_results": {"notes": ["The plasma frequency is 1.97 eV in the ab plane and 1.26 along c, with a root mean square of 1.77. On their own k-mesh, these sums have 0.60 states per eV and atom at the Fermi level.", "The resistivity times λ is 34.0 × 10⁻¹⁶ Ω m² in the ab plane and 73.7 along c, with a harmonic mean of 41.5.", "The remaining notes are on the crystal's structure and ground state.", "The ground state's moments on uranium are the spins alone, without the orbital moments that spin–orbit coupling brings. The real moments on uranium, and their order, may be quite different, and in many such metals they vanish.", "The magnetic order is undecided, since the lowest states are too close to rank with confidence.", "Against the structure on which the magnetic orders were first compared, the lowest one's relaxation strains the crystal by up to 1.6%."]}, "run_times": {"this_property": ["r²SCAN single point with band energies, 5 runs (8 atoms, 1,600 k-points, spin-polarised): from 52 s to 99 s (both of those: bands at 320 k-points) on 16 vCPUs (Intel Xeon), summing to 6.4 min.", "BoltzTraP2, band interpolation and Boltzmann transport, 3 runs (8 atoms, 8 bands): from 3 s (121 irreducible k-points) to 5 s (861 irreducible k-points) on 4 vCPUs (AMD EPYC), summing to 11 s.", "Together these used 1.7 vCPU-hours."]}}